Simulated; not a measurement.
{"formula": "Cu2AuPSe4", "space_group": "I-42m", "property": "electric field gradients and quadrupole couplings", "method": {"name": "r²SCAN", "program": "dft", "known_error": "These runs use's own PAW data, which differ from the ground state's."}, "notes": ["The gradients are for atoms at rest. Vzz is the tensor's principal value of largest size. A coupling is the size of eQVzz/h, for the isotope's tabulated quadrupole moment Q (Stone, IAEA, INDC(NDS)-0833, 2021).", "Spin–orbit coupling is left out, which can move the gradients at and beside Au. In our tests it moved some heavy elements' by next to nothing, and Bi's in Bi₂Se₃ by over half.", "The remaining notes are on the crystal's structure and ground state.", "The ground state's two gaps alone don't show whether spin–orbit coupling has inverted the bands.", "r²SCAN puts Cu's and Ag's filled d levels too high, so such a compound's gap is typically 0.6 to 1.1 eV too narrow, and can close."], "values": {"sites": {"Cu": {"Vzz_1e21_V_per_m2": -1.15, "asymmetry": 0.0, "isotope": "63Cu", "quadrupole_coupling_size_MHz": 6.13, "highest_NQR_line_MHz": 3.07}, "Au": {"Vzz_1e21_V_per_m2": 15.6, "asymmetry": 0.0, "Vzz_axis": "along c", "isotope": "197Au", "quadrupole_coupling_size_MHz": 207, "highest_NQR_line_MHz": 103}, "P": {"Vzz_1e21_V_per_m2": 0.112, "asymmetry": 0.0}, "Se": {"Vzz_1e21_V_per_m2": 41.0, "asymmetry": 0.15}}}, "structure": {"cell": {"a": 5.71, "c": 10.594}, "sites": [["Cu", "4d", 0, 0.5, 0.25], ["Au", "2a", 0, 0, 0], ["P", "2b", 0, 0, 0.5], ["Se", "8i", 0.2255, 0.2255, 0.3706]], "relaxed_in": "r²SCAN", "starting_structure": "a calculated one from the Alexandria database"}, "ground_state": {"method": "r²SCAN", "program": "dft", "energy_above_hull_meV_per_atom": 58, "magnetic_order": "none"}, "notes_on_the_results": {"notes": ["By Löwdin's projections in the DFT code, Au's d orbitals hold 9.80 electrons, and dxy + dx²−y² − (dxz + dyz)/2 − dz² is +0.03, with z along the axis of Vzz. These counts move charge from anions to cations, so they compare only between sites with like neighbours, and to about 0.03 electron. A positive imbalance makes Vzz more positive, but uneven p orbitals, which aren't counted, often outweigh it.", "The gradient at Au is less sure than the known error says. Those of linear gold(I) were 11 to 38% too small, and those of square-planar gold(III) up to 1.9 mm/s off, most of all where the measured one is near zero."]}, "run_times": {"this_property": ["r²SCAN single point with electric field gradients (8 atoms, 2,304 k-points): 55 s on 4 vCPUs (Intel Xeon).", "r²SCAN single point with electric field gradients on a coarser k-mesh as a check (8 atoms, 1,024 k-points): 91 s on 4 vCPUs (Intel Xeon).", "r²SCAN single point (8 atoms, 600 k-points): 32 s on 4 vCPUs (AMD EPYC).", "Together these used 12 vCPU-minutes."]}}